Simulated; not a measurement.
{"series": "Hyperfine couplings: single H atoms in oxygen vacancies in amorphous In–Ga–Zn oxides in which Zn is 1/2 of the cations", "what_changes": "how much of the rest is Ga, in place of In, and the rate of cooling where the members' names differ in it", "about": "These values are gathered from the members' own records, and the series may have further members that aren't given here. A pair of members is compared in the methods that have both. The methods disagree on it if two put it in opposite orders, each by more than any stated margin, and it's otherwise too close to tell if one is within that margin. Signs are counted likewise. A percentage is null where the mean size is within the margin. Agreement between methods doesn't show that they're right.", "quantities": [{"quantity": "the mean over a film of the standard deviation of the whole ESR pattern at charge 0 (with one electron trapped on metals), in mT", "methods_and_checks": ["Plane-wave PAW DFT in VASP 6.6.1, with the potentials In_d, Ga_d_GW, Zn, O and H, at 450 eV, in a periodic amorphous cell of about 72 metal atoms, made self-consistent at the one k-point (¼, ¼, ¼). Each run begins with a rough one in PBEsol, which in a charged cell gives a BRMIX warning, as it starts from neutral atoms. Every run is a single point at a structure that r²SCAN relaxed in our DFT code, in a cell that a learned potential had quenched. A defect's structure is a minimum from a search about one site. It needn't be the lowest there, nor its charge the stable one. The cell has one defect for about 100 O, and a uniform background cancels any charge. Its O are matched to the perfect film's by the least movement, which also names any vacant site, and a distance from the defect is from the nearest of that site and its H. r²SCAN and LAK are meta-GGAs, and HSE06 is a screened hybrid. A hyperfine coupling, as ESR or ENDOR sees it, is between the cell's one unpaired electron and a nucleus, with the atoms at rest, scalar relativity and no spin–orbit coupling. It has an isotropic (Fermi contact) part and a dipolar one, and its principal values include both. The core's polarisation is included for O, and left out for the metals. The nuclear g-factors are 5.586 for ¹H, −0.758 for ¹⁷O, 1.231 for ¹¹⁵In, 1.344 for ⁶⁹Ga and 0.350 for ⁶⁷Zn, from PySCF's table. An atom's spin is that within its own sphere, so the atoms' spins add up to less than one, and H's small sphere holds only about 37% of a neutral H atom's. The spread is the share of the atoms over which the spin lies, by the participation ratio of their spins' sizes. The pattern's standard deviation is that in field of all the ESR lines together, resolved splittings included, from the couplings of all the cell's In, Ga and H, taken as those isotopes, over all directions, at a g of 2 and in a much greater field. It isn't one line's width, and where one nucleus gives most of it, ESR may see separate lines. In, Ga and Zn count as bonded to O within 2.65, 2.35 and 2.5 Å, and to H within 2.45, 2.2 and 2.25, and H to O within 1.3. Such a form is almost never the stable one, and many sites have none. Of about 2,100, 99% lay over the mean of the two neighbouring charges in HSE06, and a neutral H atom by 1.7 to 3.2 eV. In eight small radicals in r²SCAN, each element's largest principal values were on average within 3% of those of PySCF with all electrons. In another, whose spin lies in a p orbital of O, r²SCAN's isotropic part there was 50% too large, and HSE06's 4%. At a Zn with spin in its d shell, the core's term that is left out can exceed the isotropic coupling. In six defects' cells in r²SCAN, four k-points moved the largest isotropic coupling by at most 3%, though in three the gap closed, so a larger cell, which wasn't tried, might not hold the electron so. LAK's and HSE06's values are at r²SCAN's structure, and would differ at their own. No second code has repeated a film. Against the largest principal values at ten nuclei, of interstitial Zn in ZnSe, H in CaF₂, muonium in MgO and the radicals ZnH, GaO and InO, HSE06's median miss was 5%, with eight within 30%, which passes our bars of 15% and three quarters. r²SCAN's was 5%, and LAK's 6%. But the only Ga and In among them, in GaO and InO, were 46 and 68% too small in HSE06, 30 and 44% in r²SCAN, and 10 and 12% in LAK. We found no measured coupling of a vacancy, or in a film. Sites with no such form, which can be most of them, give no value. Two sites that lead to one form count once, and a quantity is over those that have it in all its methods. The methods share their atoms, so they can agree on a difference that is only the sample's scatter."], "members": [{"member": "In:Ga:Zn = 1:0:1, cooled at 10 K/ps", "note": "Over 6 values, with a standard error of about 103.3. In 3, the form is shallow in r²SCAN, and may ionise in a larger cell. In 1, the form lies over another that a wider search found at its site. In 2, the form is a separate and much higher structure.", "r²SCAN": 287.8, "LAK": 310.6, "HSE06": 311.0}, {"member": "In:Ga:Zn = 5:1:6, cooled at 10 K/ps", "note": "Over 14 values, with a standard error of about 58.3. In 12, the form is shallow in r²SCAN, and may ionise in a larger cell. In 2, the form is a separate and much higher structure. In 4, the form lies over another that a wider search found at its site. In 1, the form relaxes to another structure in HSE06.", "r²SCAN": 278.0, "LAK": 289.9, "HSE06": 296.9}, {"member": "In:Ga:Zn = 2:1:3, cooled at 10 K/ps", "note": "Over 10 values, with a standard error of about 58.4. In 3, the form is a separate and much higher structure. In 6, the form is shallow in r²SCAN, and may ionise in a larger cell. In 2, the form relaxes to another structure in HSE06.", "r²SCAN": 235.1, "LAK": 238.5, "HSE06": 255.1}, {"member": "In:Ga:Zn = 1:1:2, cooled at 30 K/ps", "note": "Over 22 values, with a standard error of about 45.2. In 6, the form lies over another that a wider search found at its site. In 11, the form is shallow in r²SCAN, and may ionise in a larger cell. In 4, the form is a separate and much higher structure.", "r²SCAN": 276.7, "LAK": 286.4, "HSE06": 297.5}, {"member": "In:Ga:Zn = 0:1:1, cooled at 10 K/ps", "note": "Over 33 values, with a standard error of about 8.9. In 13, the form lies over another that a wider search found at its site. In 11, the form is shallow in r²SCAN, and may ionise in a larger cell. In 1, the form relaxes to another structure in HSE06.", "r²SCAN": 71.1, "LAK": 74.6, "HSE06": 74.4}], "agreement": {"margin": 146.1, "all methods": {"on_each_member's_sign": {"agree": 4, "disagree": 0, "too_close_to_tell": 1}, "on_each_pair's_order": {"agree": 4, "disagree": 0, "too_close_to_tell": 6}}, "LAK against r²SCAN": {"on_each_member's_sign": {"agree": 4, "disagree": 0, "too_close_to_tell": 1}, "on_each_pair's_order": {"agree": 4, "disagree": 0, "too_close_to_tell": 6}, "mean_difference": 10.3, "mean_absolute_difference_as_percent_of_the_mean_size": 4.5, "mean_absolute_difference_in_changes_between_members_as_percent_of_their_mean_size": null}, "HSE06 against r²SCAN": {"on_each_member's_sign": {"agree": 4, "disagree": 0, "too_close_to_tell": 1}, "on_each_pair's_order": {"agree": 4, "disagree": 0, "too_close_to_tell": 6}, "mean_difference": 17.2, "mean_absolute_difference_as_percent_of_the_mean_size": 7.5, "mean_absolute_difference_in_changes_between_members_as_percent_of_their_mean_size": null}}}, {"quantity": "the mean over a film of ¹H's isotropic coupling at an H that isn't a hydroxyl's at charge 0 (with one electron trapped on metals), in MHz", "methods_and_checks": ["Plane-wave PAW DFT in VASP 6.6.1, with the potentials In_d, Ga_d_GW, Zn, O and H, at 450 eV, in a periodic amorphous cell of about 72 metal atoms, made self-consistent at the one k-point (¼, ¼, ¼). Each run begins with a rough one in PBEsol, which in a charged cell gives a BRMIX warning, as it starts from neutral atoms. Every run is a single point at a structure that r²SCAN relaxed in our DFT code, in a cell that a learned potential had quenched. A defect's structure is a minimum from a search about one site. It needn't be the lowest there, nor its charge the stable one. The cell has one defect for about 100 O, and a uniform background cancels any charge. Its O are matched to the perfect film's by the least movement, which also names any vacant site, and a distance from the defect is from the nearest of that site and its H. r²SCAN and LAK are meta-GGAs, and HSE06 is a screened hybrid. A hyperfine coupling, as ESR or ENDOR sees it, is between the cell's one unpaired electron and a nucleus, with the atoms at rest, scalar relativity and no spin–orbit coupling. It has an isotropic (Fermi contact) part and a dipolar one, and its principal values include both. The core's polarisation is included for O, and left out for the metals. The nuclear g-factors are 5.586 for ¹H, −0.758 for ¹⁷O, 1.231 for ¹¹⁵In, 1.344 for ⁶⁹Ga and 0.350 for ⁶⁷Zn, from PySCF's table. An atom's spin is that within its own sphere, so the atoms' spins add up to less than one, and H's small sphere holds only about 37% of a neutral H atom's. The spread is the share of the atoms over which the spin lies, by the participation ratio of their spins' sizes. The pattern's standard deviation is that in field of all the ESR lines together, resolved splittings included, from the couplings of all the cell's In, Ga and H, taken as those isotopes, over all directions, at a g of 2 and in a much greater field. It isn't one line's width, and where one nucleus gives most of it, ESR may see separate lines. In, Ga and Zn count as bonded to O within 2.65, 2.35 and 2.5 Å, and to H within 2.45, 2.2 and 2.25, and H to O within 1.3. Such a form is almost never the stable one, and many sites have none. Of about 2,100, 99% lay over the mean of the two neighbouring charges in HSE06, and a neutral H atom by 1.7 to 3.2 eV. In eight small radicals in r²SCAN, each element's largest principal values were on average within 3% of those of PySCF with all electrons. In another, whose spin lies in a p orbital of O, r²SCAN's isotropic part there was 50% too large, and HSE06's 4%. At a Zn with spin in its d shell, the core's term that is left out can exceed the isotropic coupling. In six defects' cells in r²SCAN, four k-points moved the largest isotropic coupling by at most 3%, though in three the gap closed, so a larger cell, which wasn't tried, might not hold the electron so. LAK's and HSE06's values are at r²SCAN's structure, and would differ at their own. No second code has repeated a film. Against the largest principal values at ten nuclei, of interstitial Zn in ZnSe, H in CaF₂, muonium in MgO and the radicals ZnH, GaO and InO, HSE06's median miss was 5%, with eight within 30%, which passes our bars of 15% and three quarters. r²SCAN's was 5%, and LAK's 6%. But the only Ga and In among them, in GaO and InO, were 46 and 68% too small in HSE06, 30 and 44% in r²SCAN, and 10 and 12% in LAK. We found no measured coupling of a vacancy, or in a film. Sites with no such form, which can be most of them, give no value. Two sites that lead to one form count once, and a quantity is over those that have it in all its methods. The methods share their atoms, so they can agree on a difference that is only the sample's scatter."], "members": [{"member": "In:Ga:Zn = 1:0:1, cooled at 10 K/ps", "note": "Over 6 values, with a standard error of about 33. In 3, the form is shallow in r²SCAN, and may ionise in a larger cell. In 1, the form lies over another that a wider search found at its site. In 2, the form is a separate and much higher structure."}, {"member": "In:Ga:Zn = 5:1:6, cooled at 10 K/ps", "note": "Over 14 values, with a standard error of about 21. In 12, the form is shallow in r²SCAN, and may ionise in a larger cell. In 2, the form is a separate and much higher structure. In 4, the form lies over another that a wider search found at its site. In 1, the form relaxes to another structure in HSE06.", "r²SCAN": 82.0, "LAK": 74.0, "HSE06": 75.0}, {"member": "In:Ga:Zn = 2:1:3, cooled at 10 K/ps", "note": "Over 10 values, with a standard error of about 13. In 3, the form is a separate and much higher structure. In 6, the form is shallow in r²SCAN, and may ionise in a larger cell. In 2, the form relaxes to another structure in HSE06.", "r²SCAN": 52.0, "LAK": 48.0, "HSE06": 46.0}, {"member": "In:Ga:Zn = 1:1:2, cooled at 30 K/ps", "note": "Over 22 values, with a standard error of about 11. In 6, the form lies over another that a wider search found at its site. In 11, the form is shallow in r²SCAN, and may ionise in a larger cell. In 4, the form is a separate and much higher structure.", "r²SCAN": 44.0, "LAK": 39.0, "HSE06": 38.0}, {"member": "In:Ga:Zn = 0:1:1, cooled at 10 K/ps", "note": "Over 33 values, with a standard error of about 11. In 13, the form lies over another that a wider search found at its site. In 11, the form is shallow in r²SCAN, and may ionise in a larger cell. In 1, the form relaxes to another structure in HSE06.", "r²SCAN": 66.0, "LAK": 61.0, "HSE06": 59.0}]}, {"quantity": "the mean over a film of ¹¹⁵In's isotropic coupling at the metal with the most spin at charge 0 (with one electron trapped on metals), in MHz", "methods_and_checks": ["Plane-wave PAW DFT in VASP 6.6.1, with the potentials In_d, Ga_d_GW, Zn, O and H, at 450 eV, in a periodic amorphous cell of about 72 metal atoms, made self-consistent at the one k-point (¼, ¼, ¼). Each run begins with a rough one in PBEsol, which in a charged cell gives a BRMIX warning, as it starts from neutral atoms. Every run is a single point at a structure that r²SCAN relaxed in our DFT code, in a cell that a learned potential had quenched. A defect's structure is a minimum from a search about one site. It needn't be the lowest there, nor its charge the stable one. The cell has one defect for about 100 O, and a uniform background cancels any charge. Its O are matched to the perfect film's by the least movement, which also names any vacant site, and a distance from the defect is from the nearest of that site and its H. r²SCAN and LAK are meta-GGAs, and HSE06 is a screened hybrid. A hyperfine coupling, as ESR or ENDOR sees it, is between the cell's one unpaired electron and a nucleus, with the atoms at rest, scalar relativity and no spin–orbit coupling. It has an isotropic (Fermi contact) part and a dipolar one, and its principal values include both. The core's polarisation is included for O, and left out for the metals. The nuclear g-factors are 5.586 for ¹H, −0.758 for ¹⁷O, 1.231 for ¹¹⁵In, 1.344 for ⁶⁹Ga and 0.350 for ⁶⁷Zn, from PySCF's table. An atom's spin is that within its own sphere, so the atoms' spins add up to less than one, and H's small sphere holds only about 37% of a neutral H atom's. The spread is the share of the atoms over which the spin lies, by the participation ratio of their spins' sizes. The pattern's standard deviation is that in field of all the ESR lines together, resolved splittings included, from the couplings of all the cell's In, Ga and H, taken as those isotopes, over all directions, at a g of 2 and in a much greater field. It isn't one line's width, and where one nucleus gives most of it, ESR may see separate lines. In, Ga and Zn count as bonded to O within 2.65, 2.35 and 2.5 Å, and to H within 2.45, 2.2 and 2.25, and H to O within 1.3. Such a form is almost never the stable one, and many sites have none. Of about 2,100, 99% lay over the mean of the two neighbouring charges in HSE06, and a neutral H atom by 1.7 to 3.2 eV. In eight small radicals in r²SCAN, each element's largest principal values were on average within 3% of those of PySCF with all electrons. In another, whose spin lies in a p orbital of O, r²SCAN's isotropic part there was 50% too large, and HSE06's 4%. At a Zn with spin in its d shell, the core's term that is left out can exceed the isotropic coupling. In six defects' cells in r²SCAN, four k-points moved the largest isotropic coupling by at most 3%, though in three the gap closed, so a larger cell, which wasn't tried, might not hold the electron so. LAK's and HSE06's values are at r²SCAN's structure, and would differ at their own. No second code has repeated a film. Against the largest principal values at ten nuclei, of interstitial Zn in ZnSe, H in CaF₂, muonium in MgO and the radicals ZnH, GaO and InO, HSE06's median miss was 5%, with eight within 30%, which passes our bars of 15% and three quarters. r²SCAN's was 5%, and LAK's 6%. But the only Ga and In among them, in GaO and InO, were 46 and 68% too small in HSE06, 30 and 44% in r²SCAN, and 10 and 12% in LAK. We found no measured coupling of a vacancy, or in a film. Sites with no such form, which can be most of them, give no value. Two sites that lead to one form count once, and a quantity is over those that have it in all its methods. The methods share their atoms, so they can agree on a difference that is only the sample's scatter."], "members": [{"member": "In:Ga:Zn = 1:0:1, cooled at 10 K/ps", "note": "Over 5 values, with a standard error of about 1007. In 3, the form is shallow in r²SCAN, and may ionise in a larger cell. In 1, the form lies over another that a wider search found at its site. In 1, the form is a separate and much higher structure.", "r²SCAN": 3348.0, "LAK": 3618.0, "HSE06": 3620.0}, {"member": "In:Ga:Zn = 5:1:6, cooled at 10 K/ps", "note": "Over 9 values, with a standard error of about 589. In 7, the form is shallow in r²SCAN, and may ionise in a larger cell. In 1, the form is a separate and much higher structure. In 2, the form lies over another that a wider search found at its site. In 1, the form relaxes to another structure in HSE06.", "r²SCAN": 3752.0, "LAK": 3953.0, "HSE06": 4018.0}, {"member": "In:Ga:Zn = 2:1:3, cooled at 10 K/ps", "note": "Over 6 values, with a standard error of about 584. In 4, the form is shallow in r²SCAN, and may ionise in a larger cell. In 1, the form is a separate and much higher structure. In 2, the form relaxes to another structure in HSE06.", "r²SCAN": 3223.0, "LAK": 3302.0, "HSE06": 3528.0}, {"member": "In:Ga:Zn = 1:1:2, cooled at 30 K/ps", "note": "Over 12 values, with a standard error of about 427. In 4, the form lies over another that a wider search found at its site. In 7, the form is shallow in r²SCAN, and may ionise in a larger cell.", "r²SCAN": 4103.0, "LAK": 4304.0, "HSE06": 4431.0}], "agreement": {"margin": 1423.0, "all methods": {"on_each_member's_sign": {"agree": 4, "disagree": 0}, "on_each_pair's_order": {"agree": 0, "disagree": 0, "too_close_to_tell": 6}}, "LAK against r²SCAN": {"on_each_member's_sign": {"agree": 4, "disagree": 0}, "on_each_pair's_order": {"agree": 0, "disagree": 0, "too_close_to_tell": 6}, "mean_difference": 188.0, "mean_absolute_difference_as_percent_of_the_mean_size": 5.2, "mean_absolute_difference_in_changes_between_members_as_percent_of_their_mean_size": null}, "HSE06 against r²SCAN": {"on_each_member's_sign": {"agree": 4, "disagree": 0}, "on_each_pair's_order": {"agree": 0, "disagree": 0, "too_close_to_tell": 6}, "mean_difference": 293.0, "mean_absolute_difference_as_percent_of_the_mean_size": 8.1, "mean_absolute_difference_in_changes_between_members_as_percent_of_their_mean_size": null}}}, {"quantity": "the mean over a film of ⁶⁹Ga's isotropic coupling at the metal with the most spin at charge 0 (with one electron trapped on metals), in MHz", "methods_and_checks": ["Plane-wave PAW DFT in VASP 6.6.1, with the potentials In_d, Ga_d_GW, Zn, O and H, at 450 eV, in a periodic amorphous cell of about 72 metal atoms, made self-consistent at the one k-point (¼, ¼, ¼). Each run begins with a rough one in PBEsol, which in a charged cell gives a BRMIX warning, as it starts from neutral atoms. Every run is a single point at a structure that r²SCAN relaxed in our DFT code, in a cell that a learned potential had quenched. A defect's structure is a minimum from a search about one site. It needn't be the lowest there, nor its charge the stable one. The cell has one defect for about 100 O, and a uniform background cancels any charge. Its O are matched to the perfect film's by the least movement, which also names any vacant site, and a distance from the defect is from the nearest of that site and its H. r²SCAN and LAK are meta-GGAs, and HSE06 is a screened hybrid. A hyperfine coupling, as ESR or ENDOR sees it, is between the cell's one unpaired electron and a nucleus, with the atoms at rest, scalar relativity and no spin–orbit coupling. It has an isotropic (Fermi contact) part and a dipolar one, and its principal values include both. The core's polarisation is included for O, and left out for the metals. The nuclear g-factors are 5.586 for ¹H, −0.758 for ¹⁷O, 1.231 for ¹¹⁵In, 1.344 for ⁶⁹Ga and 0.350 for ⁶⁷Zn, from PySCF's table. An atom's spin is that within its own sphere, so the atoms' spins add up to less than one, and H's small sphere holds only about 37% of a neutral H atom's. The spread is the share of the atoms over which the spin lies, by the participation ratio of their spins' sizes. The pattern's standard deviation is that in field of all the ESR lines together, resolved splittings included, from the couplings of all the cell's In, Ga and H, taken as those isotopes, over all directions, at a g of 2 and in a much greater field. It isn't one line's width, and where one nucleus gives most of it, ESR may see separate lines. In, Ga and Zn count as bonded to O within 2.65, 2.35 and 2.5 Å, and to H within 2.45, 2.2 and 2.25, and H to O within 1.3. Such a form is almost never the stable one, and many sites have none. Of about 2,100, 99% lay over the mean of the two neighbouring charges in HSE06, and a neutral H atom by 1.7 to 3.2 eV. In eight small radicals in r²SCAN, each element's largest principal values were on average within 3% of those of PySCF with all electrons. In another, whose spin lies in a p orbital of O, r²SCAN's isotropic part there was 50% too large, and HSE06's 4%. At a Zn with spin in its d shell, the core's term that is left out can exceed the isotropic coupling. In six defects' cells in r²SCAN, four k-points moved the largest isotropic coupling by at most 3%, though in three the gap closed, so a larger cell, which wasn't tried, might not hold the electron so. LAK's and HSE06's values are at r²SCAN's structure, and would differ at their own. No second code has repeated a film. Against the largest principal values at ten nuclei, of interstitial Zn in ZnSe, H in CaF₂, muonium in MgO and the radicals ZnH, GaO and InO, HSE06's median miss was 5%, with eight within 30%, which passes our bars of 15% and three quarters. r²SCAN's was 5%, and LAK's 6%. But the only Ga and In among them, in GaO and InO, were 46 and 68% too small in HSE06, 30 and 44% in r²SCAN, and 10 and 12% in LAK. We found no measured coupling of a vacancy, or in a film. Sites with no such form, which can be most of them, give no value. Two sites that lead to one form count once, and a quantity is over those that have it in all its methods. The methods share their atoms, so they can agree on a difference that is only the sample's scatter."], "members": [{"member": "In:Ga:Zn = 1:1:2, cooled at 30 K/ps", "note": "Over 7 values, with a standard error of about 453. In 4, the form is a separate and much higher structure. In 1, the form is shallow in r²SCAN, and may ionise in a larger cell. In 1, the form lies over another that a wider search found at its site."}, {"member": "In:Ga:Zn = 0:1:1, cooled at 10 K/ps", "note": "Over 24 values, with a standard error of about 201. In 6, the form is shallow in r²SCAN, and may ionise in a larger cell. In 9, the form lies over another that a wider search found at its site.", "r²SCAN": 2290.0, "LAK": 2421.0, "HSE06": 2402.0}]}]}